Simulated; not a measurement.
{"formula": "Pb5S2I6", "space_group": "C2/m", "property": "relaxed structure and ground state", "method": {"name": "r²SCAN", "program": "dft", "spin_orbit_shift_from": {"band gap": "r²SCAN+SOC", "formation energy": "r²SCAN+SOC"}, "in_general": "The crystal is relaxed with density functional theory in a plane-wave PAW code, using r²SCAN, a meta-GGA functional, with spin. DFT starts from a learned potential's guess (PET-MAD or PET-OMat) where that lies near the starting structure, and from the starting structure too where the guess goes far. A few collinear magnetic orders are tried wherever a moment survives, and the relaxation keeps the starting symmetry unless such an order lowers it. All this is at 0 K, for perfectly ordered crystals, without zero-point energy, spin–orbit coupling, a Hubbard U or long-range dispersion forces."}, "values": {"volume_Å3_per_atom": 37.44, "density_g_per_cm3": 6.35, "formation_energy_eV_per_atom": -0.734, "cohesive_energy_eV_per_atom": 2.85, "band_gap_eV": 2.17, "least_direct_gap_eV": 2.17, "formation_energy_with_spin_orbit_eV_per_atom": -0.638, "band_gap_with_spin_orbit_eV": 1.63, "magnetic_order": "none"}, "structure": {"cell": {"a": 14.741, "b": 4.489, "c": 14.871, "beta": 98.46}, "sites": [["Pb", "2a", 0, 0, 0], ["Pb", "4i", 0.1302, 0, 0.4639], ["Pb", "4i", 0.2155, 0, 0.7568], ["S", "4i", 0.2807, 0, 0.5947], ["I", "4i", 0.1249, 0, 0.201], ["I", "4i", 0.3688, 0, 0.0676], ["I", "4i", 0.4252, 0, 0.3591]], "relaxed_in": "r²SCAN", "starting_structure": "a measured one from the Crystallography Open Database", "before_relaxation": {"space_group": "C2/m", "cell": {"a": 14.338, "b": 4.437, "c": 14.552, "beta": 98.04}, "sites": [["Pb", "2a", 0, 0, 0], ["Pb", "4i", 0.1266, 0, 0.4633], ["Pb", "4i", 0.2164, 0, 0.7606], ["S", "4i", 0.2803, 0, 0.5943], ["I", "4i", 0.1185, 0, 0.2043], ["I", "4i", 0.3637, 0, 0.064], ["I", "4i", 0.4266, 0, 0.3565]]}}, "measured": ["Measured at an unlisted temperature: a = 14.338 Å, b = 4.437 Å, c = 14.552 Å and β = 98.04° (Zeitschrift für Naturforschung B 25, 223, 1970; COD 7222854). The relaxed volume is 6.2% larger. In the measured cell, the relaxed fractional coordinates put every atom within 0.11 Å of its measured place."], "notes_on_the_results": {"notes": ["Relaxed Pb₅S₂I₆: space group C2/m, 13 atoms in the primitive cell, 37.44 Å³ per atom, 6.35 g/cm³", "Neighbours: Pb1 has 6 I (4 at 3.22 and 2 at 3.27 Å) [PbI₆ octahedron]. Pb2 has 3 S (1 at 2.73 and 2 at 2.80 Å) and 5 I (2 at 3.64 and 3 at 3.90 Å). Pb3 has 1 S at 2.72 Å and 6 I (2 at 3.24, 2 at 3.36 and 2 at 3.79 Å). S has 4 Pb (1 at 2.72, 1 at 2.73 and 2 at 2.80 Å). I1 has 3 Pb (2 at 3.24 and 1 at 3.27 Å). I2 has 4 Pb (2 at 3.22 and 2 at 3.79 Å, the nearest two 88° apart). I3 has 6 Pb (2 at 3.36, 2 at 3.64 and 2 at 3.90 Å).", "The strongest bonds, judged by their lengths, form layers, and the shortest contact between those is Pb–I at 3.79 Å.", "Formation energy: −0.734 eV per atom, from fcc Pb (space group Fm-3m), orthorhombic S₈ (space group Fddd) and solid I₂ (space group Cmce).", "Magnetism: no moments survive from a start with parallel spins.", "Band gap (r²SCAN): 2.17 eV, direct, at the zone-boundary point k = (1, 0, 0). Here k is in the reciprocal axes of the conventional cell.", "Band gap in r²SCAN, with spin–orbit coupling: 1.63 eV, against 2.17 eV without it. With it the least direct gap is 1.69 eV.", "In r²SCAN the coupling raises the formation energy by 0.096 eV per atom, to −0.638."]}, "run_times": {"this_calculation": ["r²SCAN single point, 2 runs (13 atoms): 9 s (15 k-points) and 33 s (25 k-points, spin-polarised) on 4 vCPUs (Intel Xeon).", "r²SCAN relaxation, 2 runs (13 atoms): 9 s (80 k-points, 2 steps) and 11 s (25 k-points, 7 steps) on 16 vCPUs.", "r²SCAN single point with band energies (13 atoms, 25 k-points, bands at 63 k-points): 48 s on 16 vCPUs (Intel Xeon).", "r²SCAN single point with band energies (13 atoms, 25 k-points, bands at 10 k-points): 13 s on 4 vCPUs (Intel Xeon).", "r²SCAN+SOC single point with band energies, 2 runs (13 atoms, 15 k-points): 12 s (bands at 9 k-points) and 34 s (with a search for the band edges over many further k-points) on 16 vCPUs (Intel Xeon).", "Together these used 34 vCPU-minutes."]}}